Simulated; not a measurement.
{"formula": "Be4Te3Se", "space_group": "P-4m2", "property": "surface energy and band edges", "of": {"face": "(1 0 0)", "terminations": ["Be2TeSe, with Be2Te2 at 1.96 Å beneath it as cut", "Be2Te2, with Be2TeSe at 1.96 Å beneath it as cut"]}, "method": {"name": "r²SCAN on a slab, with HSE06 for the band edges that are marked so", "program": "dft", "known_error": "In our tests on ten faces, ionisation energies were on average 0.4 eV off in HSE06 and 0.8 in r²SCAN, and up to 1.1 and 1.7 too low (MgO), and seven faces' affinities 0.3 and 0.4 eV off on average, and up to 0.9 and 1.2; the surface energy is untested."}, "notes": ["The band edges are the crystal's own, and leave out the face's states in the gap, which either side may hold.", "The cut breaks 6.9 Be–Te (2.43 Å) and 2.3 Be–Se (2.31 Å) bonds per nm², for the two new faces together.", "The slab's two sides differ, so its energy and stress are their means, and any pair of numbers is in the order of the terminations.", "The slab is bare and stoichiometric. A learned potential (PET-OMat) chose its cut and starting positions, from which r²SCAN relaxed it, with its middle held. A reconstruction may have been missed.", "The remaining notes are on the crystal's structure and ground state.", "The gap in r²SCAN is typically 20 to 30% too narrow, by our tests.", "With spin–orbit coupling a gap in r²SCAN is usually too narrow, so it needn't be nearer the real one than the gap without."], "values": {"mean_surface_energy_J_per_m2": 0.43, "ionisation_energy_eV": [5.42, 5.56], "electron_affinity_eV": [3.11, 3.25], "ionisation_energy_hse06_eV": [5.66, 5.8], "electron_affinity_hse06_eV": [3.04, 3.18], "empty_surface_states_below_conduction_bottom_eV": 0.22, "mean_tensile_surface_stress_averaged_over_directions_N_per_m": 0.3, "outer_atoms_move_out_from_slab_middle_A": [{"Be": -0.44, "Te": 0.24, "Se": -0.08}, {"Be": {"least": -0.62, "greatest": -0.42}, "Te": 0.17}]}, "structure": {"cell": {"a": 3.92, "c": 11.049}, "sites": [["Be", "2g", 0, 0.5, 0.13], ["Be", "2g", 0, 0.5, 0.6103], ["Te", "1a", 0, 0, 0], ["Te", "2f", 0.5, 0.5, 0.2595], ["Se", "1d", 0, 0, 0.5]], "relaxed_in": "r²SCAN", "starting_structure": "a calculated one, made by putting other elements into a structure from the Materials Project or the Crystallography Open Database and relaxing it with the learned potential PET-OMat", "slab": {"atoms": 40, "thickness_A": 19.6, "surface_cell": {"a": 3.92, "b": 11.05, "gamma": 90.0}}}, "ground_state": {"method": "r²SCAN", "program": "dft", "energy_above_hull_meV_per_atom": 28, "magnetic_order": "none"}, "notes_on_the_results": {"notes": ["The values leave out spin–orbit coupling, which takes the crystal's gap from 2.31 to 2.03 eV, and can move both band edges."]}, "run_times": {"this_property": ["The learned potential PET-OMat, first guess at the structure, which DFT may not use (8 atoms): 11 s on 4 vCPUs (AMD EPYC).", "The learned potential PET-OMat, screening and relaxations of candidate slabs, 3 runs (at most 128 atoms): from 33 s (1 face) to 3.1 min (14 faces) on 16 vCPUs, summing to 4.2 min.", "r²SCAN relaxation in a fixed cell, 6 runs (cell with vacuum): from 18 s (32 atoms, 9 k-points, 4 steps) to 52 s (72 atoms, 6 k-points, 4 steps) on 16 vCPUs (AMD EPYC), summing to 3.2 min.", "r²SCAN relaxation in a fixed cell, 2 runs (16 atoms, 9 k-points, cell with vacuum, 8 steps): 28 to 29 s each on 4 vCPUs (AMD EPYC).", "r²SCAN single point, 4 runs (cell with vacuum): from 27 s (40 atoms, 12 k-points) to 46 s (72 atoms, 8 k-points) on 16 vCPUs (AMD EPYC), summing to 2.4 min.", "r²SCAN single point, 14 runs: from 11 s (8 atoms, 84 k-points) to 47 s (32 atoms, 16 k-points, cell with vacuum) on 4 vCPUs (AMD EPYC), summing to 6.1 min.", "r²SCAN single point with band energies, 4 runs (cell with vacuum): from 28 s (32 atoms, 16 k-points, bands at 24 k-points) to 2.2 min (72 atoms, 8 k-points, bands at 18 k-points) on 16 vCPUs (AMD EPYC), summing to 4.2 min.", "r²SCAN single point with band energies (8 atoms, 50 k-points, bands at 1 k-point): 7 s on 4 vCPUs (AMD EPYC).", "HSE06 single point with band energies (8 atoms, 50 k-points, bands at 3 k-points): 13 s on 16 vCPUs (AMD EPYC).", "HSE06 single point, 4 runs (cell with vacuum): from 88 s (16 atoms, 9 k-points) to 14 min (48 atoms, 3 k-points) on 16 vCPUs (AMD EPYC), summing to 23 min.", "Together these used 10 vCPU-hours.", "These runs were for 4 cuts of its faces together."]}}